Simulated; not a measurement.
{"formula": "Ba4SrSn5O15", "space_group": "P4/mmm", "property": "surface energy and band edges", "of": {"face": "(0 0 1)", "terminations": ["SnO2, with SrO at 1.99 Å beneath it as cut", "BaO, with SnO2 at 2.07 Å, BaO at 4.14 Å, SnO2 at 6.21 Å, BaO at 8.28 Å, SnO2 at 10.35 Å and BaO at 12.43 Å beneath it as cut"]}, "method": {"name": "r²SCAN on a slab, with HSE06 for the band edges that are marked so", "program": "dft", "known_error": "In our tests on ten faces, ionisation energies were on average 0.4 eV off in HSE06 and 0.8 in r²SCAN, and up to 1.1 and 1.7 too low (MgO), and seven faces' affinities 0.3 and 0.4 eV off on average, and up to 0.9 and 1.2; the surface energy is untested."}, "notes": ["The band edges are the crystal's own, and leave out the face's states in the gap, which either side may hold.", "The cut breaks 23.6 Ba–O (2.93 Å) and 5.9 Sn–O (2.07 Å) bonds per nm², for the two new faces together.", "The slab's two sides differ, so its energy and stress are their means, and any pair of numbers is in the order of the terminations.", "The slab is bare and stoichiometric. A learned potential (PET-OMat) chose its cut and starting positions, from which r²SCAN relaxed it, with its middle held. A reconstruction may have been missed.", "The values leave out spin–orbit coupling.", "The remaining notes are on the crystal's structure and ground state.", "The gap of an oxide of Zn, Cd, In or tetravalent Sn in r²SCAN is often half the real one."], "structure": {"cell": {"a": 4.117, "c": 20.585}, "sites": [["Ba", "2g", 0, 0, 0.1979], ["Ba", "2g", 0, 0, 0.3994], ["Sr", "1a", 0, 0, 0], ["Sn", "1d", 0.5, 0.5, 0.5], ["Sn", "2h", 0.5, 0.5, 0.098], ["Sn", "2h", 0.5, 0.5, 0.2989], ["O", "1c", 0.5, 0.5, 0], ["O", "2e", 0, 0.5, 0.5], ["O", "2h", 0.5, 0.5, 0.1985], ["O", "2h", 0.5, 0.5, 0.3995], ["O", "4i", 0, 0.5, 0.0963], ["O", "4i", 0, 0.5, 0.2988]], "relaxed_in": "r²SCAN", "starting_structure": "a calculated one from the Materials Project", "slab": {"atoms": 50, "thickness_A": 41.2, "surface_cell": {"a": 4.12, "b": 4.12, "gamma": 90.0}}}, "values": {"mean_surface_energy_J_per_m2": 1.19, "ionisation_energy_eV": [5.64, 3.87], "electron_affinity_eV": [4.02, 2.25], "ionisation_energy_hse06_eV": [6.21, 4.62], "electron_affinity_hse06_eV": [3.65, 2.06], "filled_surface_states_above_valence_top_eV": 0.14, "empty_surface_states_below_conduction_bottom_eV": 0.73, "mean_tensile_surface_stress_averaged_over_directions_N_per_m": 2.1, "outer_atoms_move_out_from_slab_middle_A": [{"Sn": -0.04, "O": -0.04}, {"O": -0.01, "Ba": -0.14}]}, "ground_state": {"method": "r²SCAN", "program": "dft", "energy_above_hull_meV_per_atom": 7, "magnetic_order": "none"}, "notes_on_the_results": {"notes": ["Another cut of this face gives 1.2 J/m², as the mean of its two sides."]}, "run_times": {"this_property": ["The learned potential PET-OMat, first guess at the structure, which DFT may not use (25 atoms): 13 s on 4 vCPUs (AMD EPYC).", "The learned potential PET-OMat, screening and relaxations of candidate slabs, 5 runs: from 40 s (at most 128 atoms, 1 face) to 6.3 min (at most 128 atoms, 12 faces) on 16 vCPUs, summing to 12 min.", "r²SCAN single point, 23 runs: from 21 s (50 atoms, 25 k-points, cell with vacuum) to 14 min (125 atoms, 42 k-points, cell with vacuum) on 16 vCPUs (Intel Xeon), summing to 1.7 h.", "r²SCAN single point, 12 runs: from 16 s (25 atoms, 30 k-points) to 5.6 min (25 atoms, 714 k-points) on 4 vCPUs, summing to 15 min.", "r²SCAN relaxation in a fixed cell, 3 runs (cell with vacuum): from 16 s (25 atoms, 16 k-points, 5 steps) to 2.2 min (75 atoms, 4 k-points, 6 steps) on 4 vCPUs (Intel Xeon), summing to 3.1 min.", "r²SCAN relaxation in a fixed cell, 9 runs (cell with vacuum): from 40 s (50 atoms, 36 k-points, 4 steps) to 13 min (125 atoms, 18 k-points, 8 steps) on 16 vCPUs (Intel Xeon), summing to 42 min.", "r²SCAN single point with band energies, 3 runs (cell with vacuum): from 63 s (50 atoms, 49 k-points, bands at 23 k-points) to 6.7 min (125 atoms, 14 k-points, bands at 15 k-points) on 16 vCPUs (Intel Xeon), summing to 8.9 min.", "r²SCAN single point with band energies, 2 runs (25 atoms, bands at 1 k-point): 14 s (25 k-points) and 18 s (36 k-points) on 4 vCPUs (Intel Xeon).", "HSE06 single point with band energies (25 atoms, 36 k-points, bands at 1 k-point): 20 s on 16 vCPUs (AMD EPYC).", "HSE06 single point, 4 runs (cell with vacuum): from 43 s (25 atoms, 16 k-points) to 6.2 min (75 atoms, 5 k-points) on 16 vCPUs (Intel Xeon), summing to 13 min.", "Together these used 49 vCPU-hours.", "These runs were for 8 cuts of its faces together."]}}